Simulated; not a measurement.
{"formula": "Ba2Mg4GeSi3", "space_group": "P-4m2", "property": "plasma frequency and Fermi velocity", "method": {"name": "r²SCAN", "program": "The DFT code and BoltzTraP2 26.3.1", "known_error": "In our tests on 28 metals, its plasma frequencies missed the measured ones by 13% in the median and were mostly too high, most of all in the magnets Fe and FeSn, at 1.7 and 2.6 times the measured."}, "notes": ["BoltzTraP2 interpolated the bands from 9840 irreducible k-points. The sums over the Fermi surface are at 300 K, without spin–orbit coupling. The plasma frequency is Drude's, unscreened. All electrons are taken to have one mean free path λ, which isn't calculated. Correlations that make electrons heavier are left out."], "values": {"plasma_frequency_eV": 4.24, "rms_fermi_velocity_1e5_m_per_s": 8.87, "resistivity_times_mean_free_path_1e-16_ohm_m2": 27.8, "lowest_plasma_frequency_eV": 0.49, "highest_plasma_frequency_eV": 5.18, "resistivity_times_mean_free_path_along_best_axis_1e-16_ohm_m2": 18.7, "resistivity_times_mean_free_path_along_worst_axis_1e-16_ohm_m2": 993}, "structure": {"cell": {"a": 4.63, "c": 11.368}, "sites": [["Ba", "2g", 0, 0.5, 0.2529], ["Mg", "1a", 0, 0, 0], ["Mg", "1b", 0.5, 0.5, 0], ["Mg", "2g", 0, 0.5, 0.6307], ["Ge", "1c", 0.5, 0.5, 0.5], ["Si", "1d", 0, 0, 0.5], ["Si", "2g", 0, 0.5, 0.8659]], "relaxed_in": "r²SCAN", "starting_structure": "a calculated one from the Alexandria database"}, "ground_state": {"method": "r²SCAN", "program": "dft", "energy_above_hull_meV_per_atom": 65, "magnetic_order": "none"}, "notes_on_the_results": {"notes": ["The plasma frequency is 5.18 eV in the ab plane and 0.49 along c, with a root mean square of 4.24. On their own k-mesh, these sums have 0.21 states per eV and atom at the Fermi level.", "The resistivity times λ is 18.7 × 10⁻¹⁶ Ω m² in the ab plane and 993 along c, with a harmonic mean of 27.8."]}, "run_times": {"this_property": ["r²SCAN single point with band energies (10 atoms, 196 k-points, bands at 40 k-points): 24 s on 4 vCPUs (AMD EPYC).", "r²SCAN single point with band energies, 16 runs (10 atoms, 196 k-points): from 10 s (bands at 92 k-points) to 79 s (bands at 2,460 k-points) on 16 vCPUs (AMD EPYC), summing to 9.4 min.", "BoltzTraP2, band interpolation and Boltzmann transport, 5 runs (10 atoms, 6 bands): from 7 s (40 irreducible k-points) to 19 s (1,350 irreducible k-points) on 4 vCPUs (AMD EPYC), summing to 54 s.", "BoltzTraP2, band interpolation and Boltzmann transport, 2 runs (10 atoms, 6 bands): 87 s (3,570 irreducible k-points) and 9.1 min (9,840 irreducible k-points) on 32 vCPUs (AMD EPYC).", "Together these used 8.2 vCPU-hours."]}}